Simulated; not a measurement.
{"formula": "LaCo5", "space_group": "Imma", "property": "Bader charges", "method": {"name": "r²SCAN, with Bader's analysis of the density", "program": "our DFT code", "known_error": "In our tests on over 100 crystals, our DFT code's and VASP's mean charges of an element differed by 0.01 e in the median, and by about 0.3 e at most, in perchlorates, where our DFT code's match a calculation with all the electrons."}, "notes": ["A Bader charge is not an oxidation state: in a salt it's usually smaller, and in an alloy it also counts how the atoms share the space.", "Our own script averages the atoms' charges, and gives any maximum of the density on a bond between two like atoms of a non-metal or metalloid to those atoms.", "Electrons between the atoms, as in an electride, count as an atom's unless the density has a maximum there.", "The remaining notes are on the crystal's structure and ground state.", "r²SCAN puts the magnetic metals Cr, Fe and Co too low in energy beside many of their compounds, so one that has been made can seem unstable, most of all where that element is among its competing phases.", "r²SCAN can give a metal moments that are too large, or that the real one lacks, and can choose the wrong order."], "values": {"mean_charges_e": {"La": 1.39, "Co": -0.28}, "mean_basin_volumes_Å3": {"La": 19.6, "Co": 13.7}}, "structure": {"cell": {"a": 7.782, "b": 8.913, "c": 5.07}, "sites": [["La", "4e", 0, 0.25, 0.7221], ["Co", "4c", 0.25, 0.25, 0.25], ["Co", "8f", 0.2561, 0, 0], ["Co", "8h", 0, 0.0885, 0.2051]], "relaxed_in": "r²SCAN", "starting_structure": "a calculated one from the Materials Project"}, "ground_state": {"method": "r²SCAN", "program": "our DFT code", "energy_above_hull_meV_per_atom": 65, "magnetic_order": "ferromagnetic"}, "notes_on_the_results": {"notes": ["The remaining notes are on the crystal's structure and ground state.", "The crystal's relaxation began in space group Imm2 with 12 atoms in the primitive cell, and ended within 0.03 Å of the higher symmetry of space group Imma."]}, "run_times": {"this_property": ["Our DFT code, r²SCAN single point with Bader charges (12 atoms, 576 k-points, spin-polarised): 1.9 min on 16 vCPUs (AMD EPYC)."]}}